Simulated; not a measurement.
{"formula": "InVO4", "space_group": "P2/c", "property": "point defect", "of": {"defect": "Sn on In's site"}, "method": {"name": "r²SCAN supercell at one k-point, searched from several starting structures in PBEsol, corrected for its size, and set against HSE06's band edges", "program": "VASP 6.6.1, with our DFT code for the band edges and the permittivity, and pydefect 0.10.1 for the correction", "known_error": "Twenty donors' levels were 0.15 eV from measured ones on average, but the seven deeper than 0.1 eV were 0.4 off and the worst 1.4; formation energies were 0.5 eV off for Schottky and Frenkel pairs, nearly all in halides, and a like calculation of neutral oxygen vacancies was 0.8 eV off."}, "notes": ["Charges from +1 to −1 were calculated, in a supercell of 96 atoms whose images lie 11.0 Å apart. There, at one mean-value k-point, away from Γ, VASP relaxed ten defect structures with PBEsol, and then, with r²SCAN, the best at each charge that the defect held. A relaxation stops, often at its first step in the second functional, once it is predicted to gain under 4 meV more in the first or 8 meV in the second, and that gain is counted. One that runs out of steps may have up to 50 meV left. The size correction (after Kumagai and Oba) uses a static permittivity of 19 to 47 by axis.", "Only the nearest neighbours are listed, so longer bonds may be left out. In such a compound of V, HSE06's gap may be too wide as well as too narrow, and the levels' depths err with it. The edges' error also passes into the formation energies of charged states, and of those with a shallow or localised carrier.", "The remaining notes are on the crystal's structure and ground state.", "A real form can lie above another if it is made at high pressure or temperature. DFT can also misrank two forms, as r²SCAN puts rutile above anatase, and hcp Co above bcc.", "The gap in r²SCAN is typically 20 to 30% too narrow, by our tests."], "caution": "Some of these results are doubtful; see the notes after them.", "structure": {"cell": {"a": 4.737, "b": 5.632, "c": 4.942, "beta": 92.15}, "sites": [["In", "2e", 0, 0.2005, 0.25], ["V", "2f", 0.5, 0.6809, 0.25], ["O", "4g", 0.2515, 0.1235, 0.611], ["O", "4g", 0.2897, 0.4032, 0.0441]], "relaxed_in": "r²SCAN", "starting_structure": "a calculated one from the Materials Project"}, "values": {"host_band_gap_eV": 3.04, "stable_charges": [1, 0], "further_charges_may_be_stable": true, "transition_levels": [{"charges": "+1/0", "above_valence_band_eV": 2.69, "below_conduction_band_eV": 0.35, "kind": "electron localised at the defect"}], "formation_energy_with_fermi_level_at_valence_band_top_eV": {"+1": -2.13, "0": 0.56}, "formation_energy_with_fermi_level_in_mid_gap_eV": -0.62, "growth_for_these_energies": {"favours_the_defect": "most", "chemical_potentials_from_elements_at_0_K_eV": {"Sn": -2.08, "In": -1.98}, "in_equilibrium_with": ["the phases into which the crystal would decompose, in its place", "solid In₂O₃ from the Materials Project", "solid InV₃O₉ from Alexandria", "solid SnO₂ from the Materials Project", "solid V₆O₁₃ from the Materials Project"]}, "unpaired_electrons": {"+1": 0, "0": 1}, "capture_of_a_carrier": {"charge_before": 0, "captures": "hole", "zero_phonon_line_eV": 2.69, "relaxation_energy_eV": 0.42, "mean_phonon_energy_meV": 79, "huang_rhys_factor": 5.3, "classical_barrier_to_nonradiative_capture_eV": 3.11, "emission_peak_if_radiative_eV": 2.27, "emission_width_at_300_K_eV": 0.45}}, "ground_state": {"method": "r²SCAN", "program": "our DFT code", "energy_above_hull_meV_per_atom": 57, "magnetic_order": "none"}, "notes_on_the_results": {"notes": ["Aligned by the mean electrostatic potential, HSE06's valence-band top lies 0.66 eV below r²SCAN's, and its conduction-band bottom 0.43 eV above r²SCAN's, whose gap is 1.94 eV with the supercell's settings. Unless it is said below, a deep level stays put while those edges move, so its depth changes by that edge's shift.", "At the level (+1/0) the electron is localised on a single V (one with 6 O neighbours). Its energy is taken from the orbital that it fills, in the distorted cell with that orbital empty, since r²SCAN would spread it out, and moves with the conduction-band bottom from r²SCAN to HSE06. It isn't known whether the defect can turn negative, since no starting structure put a second electron into the first one's distortion.", "At a charge of +1, it has 6 O at 2.03 to 2.19 Å, where In had 6 O at 2.08 to 2.30 Å. At a charge of 0 the defect has the localised electron. 62% of its orbital is on one V. The V's 6 bonds to O, of 1.74 to 2.08 Å, lengthen by between 0.00 and 0.05 Å.", "These energies put the crystal 12 meV per atom above its competing phases of other formulas, which is within the functional's error, so it is taken as level with them, which narrows the chemical potentials' range or fixes them.", "At a charge of 0 the defect can capture a hole from the valence-band top, which frees 2.69 eV. The atoms then move, by 1.1 amu^½ Å in mass-weighted distance, and give 0.42 eV to phonons, so the emission peaks at 2.27 eV. Of that relaxation, 0.21 eV is the correction for the cell's size, mostly for the ions' polarisation beyond it. The motion and its forces are only those within the cell. By the forces that set off that motion, the phonons' mean energy is 79 meV, and so the Huang–Rhys factor is 5.3. That makes the band 0.43 eV wide at half its height in the cold, and 0.45 eV at 300 K. The two states' parabolas cross 3.1 eV up, which is the classical barrier to capture without light. Any error in HSE06's gap passes into these energies. Stiff modes rule the phonons' mean energy, so the Huang–Rhys factor is a lower bound. The hole is taken from its band's edge, though by this method it first traps itself in this crystal, by perhaps 0.20 eV, which would lower the zero-phonon line by as much. In our tests in GaN, this method's emission peaks were 0.15 to 0.9 eV too low.", "At a charge of −1 the extra electrons spread widely from each of the search's usual starting structures that settled in PBEsol, whose conduction band lies too low. So four distorted starting structures were relaxed again at a k-point where that band lies 0.07 eV higher. None gave a settled structure with those electrons localised in the gap. A DX centre isn't ruled out.", "O₂ is taken as no richer than at 1000 K and 1 bar, and all else is at 0 K. With the Fermi level less than 2.13 eV above the valence-band top its energy is below zero, so it would form until it had pushed the Fermi level back.", "The remaining notes are on the crystal's structure and ground state.", "The crystal lies 57 meV per atom above another structure of this formula, a measured one (COD 2106117) in space group Cmcm."]}, "run_times": {"this_property": ["Our DFT code, r²SCAN single point (12 atoms, 72 k-points): 10 s on 4 vCPUs (AMD EPYC).", "Our DFT code, HSE06 single point with band energies (12 atoms, 72 k-points, bands at 2 k-points): 41 s on 16 vCPUs (AMD EPYC).", "Our DFT code, r²SCAN single point with band energies (12 atoms, 160 k-points, bands at 4 k-points): 9 s on 4 vCPUs (AMD EPYC).", "Our DFT code, r²SCAN DFPT Γ-point phonons, permittivity and Born charges with their ground state (12 atoms, 108 k-points, further k-points of its own for the field's response): 29 s on 16 vCPUs (AMD EPYC).", "pydefect, finite-size charge corrections, 17 runs: 1 to 3 s each on 4 vCPUs, summing to 37 s.", "Its runs, timed or not, include those on the perfect crystal, and any on an element, but not those behind its hull of competing phases."]}}